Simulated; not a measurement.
{"material": "amorphous SiO₂/largely crystalline HfO₂ with an oxide layer of 75% Ca and 25% Nb", "family": "dipole layers between amorphous silica and largely crystalline hafnia", "design": {"dopant": "Nb", "codopant": "Ca", "share": 75}, "added_cations_1e14_per_cm2": {"Ca": 5.44, "Nb": 1.81}, "method": "Learned potentials made this structure. NEP89 quenched the two films, and PET-MAD relaxed them, and then, with every mass set to 25 u, melted the middle of the stack at 5000 K, held it at 3200 K for 4.5 ps, cooled it to 1400 K in 9 ps and then to 100 K, and relaxed it. r²SCAN at 500 eV (PAW, Γ point, dipole correction) then relaxed it for up to 12 steps, towards 0.12 eV/Å. Atoms tagged 0 stayed where the potentials put them, and those tagged 2 moved as one body. The undoped stacks' and crystalline oxides' values were calculated beforehand in the DFT code, with the same PAW files. A threshold shift is the vacuum step of a blank, which is the same stack with a layer of HfO₂, less this stack's.", "check_against_measurements": "This method missed its check: for six elements, differences between mean shifts were 0.32 V off, where 0.25 was allowed and predicting no change gives 0.44. That supports a large change's direction, and not its size. The other quantities are unchecked. No measured shift was compared for Ca. No measured shift was compared for Nb.", "limits": "There is no silicon channel, gate metal or fixed charge, and the layer was put at the interface by hand. The potentials have no explicit long-range electrostatics. PET-MAD's energies favour large dipoles more than r²SCAN's do, so it probably exaggerates differences between layers. The slab's free faces can set its gap. The melt's height is fixed by an assumed volume for each oxide, which the added thickness mostly repeats.", "note": "This is one small glass. Its step scatters from glass to glass by 0.6 to 1.2 V, depending on the layer, so only the mean of many is a prediction. A state's shares are as the DFT code divides it among the atoms, and another division would give other shares.", "zero_of_the_shifts": "The blank only adds HfO₂ to HfO₂, which should shift nothing, yet its vacuum step lies 0.26 ± 0.05 V from that of the stack with no layer, for an unknown cause. So the zero of these shifts is unsure by about that much, and those from the blank were mostly more negative than the measured ones.", "threshold_shift_of_all_cells_V": {"mean": -0.777, "standard_error": 0.077, "cells": 128, "mean_from_the_stack_with_no_layer": -0.513}, "r2SCAN": {"vacuum_step_hafnia_less_silica_eV": -1.48, "slab_gap_eV": 3.579, "highest_filled_state_shares": {"Si": 0.0, "O": 0.94, "Hf": 0.05, "Ca": 0.0, "Nb": 0.0}, "lowest_empty_state_shares": {"Si": 0.0, "O": 0.3, "Hf": 0.04, "Ca": 0.01, "Nb": 0.65}, "threshold_shift_V": -0.432, "largest_force_left_eV_per_angstrom": 0.386, "dopants": {"Ca": {"effective_coordination_number": 5.15, "oxygen_bond_angstrom": 2.347, "share_of_its_oxygens_on_Si": 0.46, "share_of_its_oxygens_on_Hf": 0.62}, "Nb": {"effective_coordination_number": 5.02, "oxygen_bond_angstrom": 1.946, "share_of_its_oxygens_on_Si": 0.4, "share_of_its_oxygens_on_Hf": 0.5}}, "Si_O_Si_bridges": 40, "oxygens_on_one_Si": 16, "O_O_bonds": 0}, "structure_from_the_learned_potentials": {"cell_angstrom": [10.5, 10.5, 29.0], "elements": "Si Si O O O O Si Si O Si Si Si O O Si O O O O O Si Si Si O Si Si O O Si Si O Si O O O O O Si Si O O O O O O O O O O O Si O Si O O O Si O O O Si O O O O O O O O Si Si O O O O O O O O Hf Hf O Hf Hf O O Hf O O Hf Hf O O O Hf O O O O O O O Hf O O Hf Hf Hf Hf O O Hf Hf O O O Hf Hf O O O O O O Hf O O Hf Hf O O O O Hf O O Hf O O O Hf O Hf O O O Ca Nb Nb Ca Ca O O O O Ca O O O Ca Ca O O", "tags": "0101000101110111110101010110000011101111000110111011010110100001100110101222221122222221122112121212111111122221122122211121221212122111112211111111111111111111111", "positions_angstrom": [[0.085, 1.847, 6.331], [1.039, 8.101, 9.282], [5.733, 1.923, 8.993], [2.189, 2.301, 11.625], [9.48, 2.924, 5.7], [9.494, 8.159, 6.271], [8.336, 3.964, 6.327], [2.019, 8.758, 12.151], [6.788, 7.422, 6.041], [2.776, 3.714, 11.103], [6.671, 2.199, 10.319], [2.448, 1.317, 12.87], [6.843, 3.628, 5.752], [4.028, 4.07, 12.074], [4.84, 7.59, 11.201], [1.858, 4.171, 15.073], [4.338, 5.053, 15.638], [8.431, 7.626, 13.242], [8.656, 5.58, 6.222], [6.08, 8.341, 11.973], [0.212, 9.227, 6.622], [10.432, 4.505, 11.112], [4.4, 2.756, 8.598], [10.143, 3.95, 12.602], [8.275, 7.118, 6.703], [8.929, 6.93, 9.743], [1.265, 8.751, 10.725], [4.267, 8.167, 5.26], [3.259, 9.254, 6.01], [3.869, 7.798, 8.378], [1.657, 8.867, 5.898], [5.261, 3.991, 6.013], [6.333, 4.601, 13.072], [8.352, 8.116, 10.669], [3.496, 7.966, 12.054], [4.216, 2.88, 5.388], [3.762, 1.486, 13.78], [7.847, 0.086, 14.073], [5.711, 4.731, 16.462], [3.445, 3.474, 9.67], [1.594, 2.156, 5.782], [10.28, 0.24, 6.135], [2.362, 7.375, 8.806], [4.721, 8.166, 9.705], [0.984, 8.294, 13.267], [8.092, 7.309, 8.323], [8.211, 1.921, 9.75], [2.597, 10.287, 12.296], [6.408, 3.825, 10.573], [3.715, 9.208, 7.58], [5.536, 4.61, 11.7], [5.236, 6.062, 11.056], [5.203, 6.975, 5.939], [6.902, 5.727, 16.092], [8.313, 3.641, 7.907], [7.927, 10.074, 12.484], [7.742, 8.527, 12.103], [0.012, 2.103, 7.932], [10.457, 6.924, 9.273], [4.516, 6.73, 7.378], [3.172, 1.799, 6.059], [5.078, 5.465, 5.313], [3.427, 1.845, 7.67], [1.563, 4.822, 11.079], [10.207, 3.516, 9.894], [3.462, 0.288, 5.502], [4.916, 3.97, 7.625], [7.927, 1.668, 14.262], [6.086, 1.47, 11.628], [9.313, 2.744, 8.801], [2.768, 5.045, 16.088], [0.502, 9.185, 8.24], [8.94, 4.018, 15.141], [4.628, 4.338, 21.928], [2.152, 2.583, 23.685], [4.961, 6.088, 23.739], [10.211, 2.58, 23.74], [2.152, 6.085, 23.686], [8.399, 0.758, 17.927], [7.685, 7.855, 19.654], [3.518, 9.584, 22.212], [7.401, 9.586, 23.684], [6.106, 7.834, 23.314], [0.854, 4.33, 23.315], [4.628, 0.836, 21.928], [2.1, 7.835, 21.727], [0.853, 7.831, 23.314], [3.378, 2.012, 16.779], [0.912, 2.81, 19.413], [0.857, 0.831, 23.315], [8.769, 9.584, 22.212], [2.732, 4.546, 17.628], [3.472, 6.078, 20.119], [9.881, 0.832, 21.927], [6.814, 4.614, 19.632], [7.351, 7.831, 21.727], [3.476, 9.661, 20.058], [2.152, 9.583, 23.685], [2.14, 7.875, 18.539], [7.402, 6.086, 23.687], [4.333, 7.922, 17.352], [9.563, 7.818, 18.794], [8.951, 5.611, 16.431], [8.652, 2.632, 20.104], [6.115, 2.726, 19.728], [0.701, 7.724, 19.879], [2.354, 4.379, 19.542], [3.517, 6.087, 22.213], [6.103, 0.834, 23.315], [4.96, 9.584, 23.739], [7.398, 2.583, 23.684], [0.211, 3.247, 14.559], [1.972, 0.634, 19.588], [10.211, 6.082, 23.737], [2.101, 4.334, 21.729], [5.726, 0.864, 18.113], [8.768, 2.581, 22.213], [8.768, 6.082, 22.212], [4.958, 2.587, 23.74], [0.639, 9.767, 19.944], [8.066, 4.305, 18.074], [0.249, 1.926, 16.081], [9.878, 4.33, 21.928], [6.152, 8.916, 18.962], [3.518, 2.586, 22.212], [7.35, 0.833, 21.728], [3.427, 2.532, 19.824], [6.103, 4.335, 23.316], [9.86, 4.148, 19.242], [7.348, 4.335, 21.729], [8.551, 5.837, 20.129], [2.101, 0.836, 21.727], [9.879, 7.833, 21.925], [2.077, 0.967, 15.887], [8.342, 9.693, 20.195], [10.092, 6.17, 14.678], [7.324, 0.963, 19.517], [0.741, 5.62, 19.822], [4.629, 7.836, 21.926], [10.211, 9.581, 23.739], [4.769, 2.546, 18.119], [1.196, 1.456, 13.875], [4.4, 7.831, 19.34], [1.751, 0.004, 17.662], [9.174, 5.662, 10.867], [9.077, 9.83, 14.817], [8.216, 2.335, 16.434], [2.509, 8.335, 16.687], [9.965, 8.04, 14.674], [5.037, 10.301, 12.774], [8.386, 5.33, 13.252], [6.056, 6.524, 19.69], [0.8, 8.838, 15.888], [5.352, 4.611, 18.079], [6.367, 10.113, 14.593], [5.78, 2.604, 13.977], [3.327, 9.723, 15.658], [2.31, 6.618, 15.964], [8.942, 7.678, 16.267], [5.639, 9.649, 16.682], [9.914, 9.761, 17.514], [10.407, 4.764, 17.433], [5.988, 3.115, 16.239]]}, "structure_after_r2SCAN": {"cell_angstrom": [10.5, 10.5, 29.0], "elements": "Si Si O O O O Si Si O Si Si Si O O Si O O O O O Si Si Si O Si Si O O Si Si O Si O O O O O Si Si O O O O O O O O O O O Si O Si O O O Si O O O Si O O O O O O O O Si Si O O O O O O O O Hf Hf O Hf Hf O O Hf O O Hf Hf O O O Hf O O O O O O O Hf O O Hf Hf Hf Hf O O Hf Hf O O O Hf Hf O O O O O O Hf O O Hf Hf O O O O Hf O O Hf O O O Hf O Hf O O O Ca Nb Nb Ca Ca O O O O Ca O O O Ca Ca O O", "tags": "0101000101110111110101010110000011101111000110111011010110100001100110101222221122222221122112121212111111122221122122211121221212122111112211111111111111111111111", "positions_angstrom": [[0.085, 1.847, 6.331], [1.063, 8.13, 9.301], [5.733, 1.923, 8.993], [2.162, 2.554, 11.657], [9.48, 2.924, 5.7], [9.494, 8.159, 6.271], [8.336, 3.964, 6.327], [2.136, 8.925, 12.137], [6.788, 7.422, 6.041], [2.768, 3.918, 11.034], [6.672, 2.307, 10.299], [2.464, 1.446, 12.769], [6.843, 3.628, 5.752], [4.027, 4.413, 11.928], [4.988, 7.764, 11.239], [1.934, 4.178, 14.866], [4.532, 4.876, 15.409], [8.452, 7.887, 13.207], [8.656, 5.58, 6.222], [6.181, 8.706, 11.894], [0.212, 9.227, 6.622], [10.405, 4.662, 11.009], [4.4, 2.756, 8.598], [10.159, 4.164, 12.518], [8.275, 7.118, 6.703], [8.918, 7.044, 9.731], [1.331, 8.77, 10.741], [4.267, 8.167, 5.26], [3.259, 9.254, 6.01], [3.869, 7.798, 8.378], [1.657, 8.867, 5.898], [5.261, 3.991, 6.013], [6.442, 4.521, 13.024], [8.427, 8.307, 10.596], [3.621, 8.121, 12.079], [4.216, 2.88, 5.388], [3.756, 1.675, 13.695], [8.228, 0.536, 13.841], [5.885, 4.814, 16.342], [3.436, 3.491, 9.643], [1.594, 2.156, 5.782], [10.28, 0.24, 6.135], [2.362, 7.375, 8.806], [4.755, 8.121, 9.689], [1.134, 8.61, 13.334], [8.092, 7.309, 8.323], [8.218, 1.976, 9.779], [2.717, 10.471, 12.107], [6.359, 3.935, 10.466], [3.715, 9.208, 7.58], [5.621, 4.731, 11.682], [5.621, 6.308, 11.293], [5.203, 6.975, 5.939], [7.004, 5.877, 15.944], [8.313, 3.641, 7.907], [8.181, 10.351, 12.338], [7.865, 8.796, 12.031], [0.012, 2.103, 7.932], [10.461, 6.976, 9.293], [4.516, 6.73, 7.378], [3.172, 1.799, 6.059], [5.078, 5.465, 5.313], [3.427, 1.845, 7.67], [1.536, 4.996, 10.927], [10.191, 3.636, 9.815], [3.462, 0.288, 5.502], [4.916, 3.97, 7.625], [8.768, 2.045, 13.972], [6.13, 1.639, 11.653], [9.313, 2.744, 8.801], [2.921, 5.082, 15.778], [0.502, 9.185, 8.24], [9.168, 4.279, 15.173], [4.925, 4.488, 21.756], [2.448, 2.732, 23.514], [5.257, 6.237, 23.568], [10.507, 2.73, 23.568], [2.448, 6.235, 23.514], [8.377, 0.747, 17.673], [8.017, 8.007, 19.488], [3.814, 9.734, 22.041], [7.697, 9.736, 23.512], [6.402, 7.983, 23.142], [1.151, 4.48, 23.143], [4.925, 0.985, 21.757], [2.397, 7.985, 21.555], [1.15, 7.981, 23.142], [3.667, 2.313, 16.536], [1.125, 3.188, 19.228], [1.153, 0.98, 23.144], [9.065, 9.733, 22.04], [2.822, 4.852, 17.383], [3.737, 6.287, 19.93], [10.177, 0.982, 21.756], [7.01, 4.769, 19.488], [7.647, 7.981, 21.555], [3.83, 9.738, 19.889], [2.448, 9.733, 23.514], [2.511, 8.011, 18.236], [7.699, 6.236, 23.515], [4.678, 8.256, 17.024], [9.922, 7.979, 18.704], [9.073, 5.901, 16.386], [8.894, 2.742, 19.897], [6.345, 2.867, 19.582], [1.134, 7.876, 19.681], [2.595, 4.596, 19.315], [3.814, 6.237, 22.041], [6.4, 0.983, 23.143], [5.256, 9.734, 23.568], [7.695, 2.733, 23.512], [0.139, 3.22, 14.341], [2.454, 0.695, 19.431], [10.508, 6.231, 23.566], [2.397, 4.484, 21.558], [5.807, 0.909, 18.107], [9.064, 2.731, 22.042], [9.065, 6.232, 22.04], [5.254, 2.737, 23.569], [1.012, 9.934, 19.784], [8.264, 4.493, 17.953], [0.398, 2.102, 16.067], [10.175, 4.479, 21.757], [6.486, 9.035, 18.778], [3.814, 2.736, 22.04], [7.647, 0.983, 21.556], [3.632, 2.682, 19.629], [6.4, 4.485, 23.144], [10.084, 4.437, 19.149], [7.645, 4.485, 21.558], [8.773, 6.008, 19.983], [2.397, 0.986, 21.556], [10.176, 7.982, 21.754], [2.266, 1.274, 15.755], [8.658, 9.871, 20.006], [10.125, 6.494, 14.638], [7.511, 1.107, 19.386], [1.019, 5.848, 19.816], [4.926, 7.986, 21.754], [10.507, 9.731, 23.567], [4.992, 2.637, 17.969], [1.231, 1.439, 13.797], [4.694, 7.973, 19.023], [2.059, 0.344, 17.526], [9.087, 5.759, 10.815], [9.232, 10.106, 14.715], [8.526, 2.532, 16.421], [2.826, 8.395, 16.305], [10.067, 8.344, 14.731], [5.107, 10.522, 12.788], [8.411, 5.557, 13.252], [6.331, 6.682, 19.469], [0.894, 8.813, 16.07], [5.474, 4.75, 17.952], [6.688, 10.969, 14.453], [5.708, 2.715, 14.068], [3.308, 9.891, 15.284], [2.735, 6.72, 15.46], [8.851, 7.989, 16.218], [6.496, 9.809, 16.621], [10.24, 10.068, 17.682], [10.583, 5.276, 17.437], [6.327, 3.214, 16.221]]}, "run_times": ["melt and quench of 2 cells with the learned potential PET-MAD, 64 runs (163 atoms): 3,437 to 7,328 s each on 4 vCPUs (AMD EPYC).", "r²SCAN relaxation, 128 runs (163 atoms): 124 to 927 s each on 16 vCPUs (AMD EPYC, Intel Xeon).", "HSE06 single point, 4 runs (163 atoms): 582 to 1,084 s each on 16 vCPUs (AMD EPYC, Intel Xeon)."]}